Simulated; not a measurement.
{"formula": "Sc4Pt2Cu3", "space_group": "P-3m1", "property": "optical response and colour of a metal", "method": {"name": "r²SCAN", "program": "dft", "known_error": "In our tests on 21 metals, its reflectance near 633 nm missed the measured one by 4 percentage points in the median, but by 19 to 28 in copper, TiN and AuAl₂, and in an earlier test by 38 in VN."}, "notes": ["The spectrum is that of independent particles, without local fields or spin–orbit coupling. The free electrons' damping isn't calculated, but taken as 0.1 eV. The transitions between bands are smeared by 0.1 eV, and their lifetimes, which would smooth peaks and dips, are left out.", "A reflectance is a flat surface's at normal incidence, and the colour is that of its mirror reflection in daylight. They and ε are means over polarisations. The film is free-standing and has that mean ε, and the sunlight is AM1.5G. The sphere is far smaller than the wavelength, and a value for a range is a mean over photon energy.", "r²SCAN puts the filled d bands of Cu too high, so any transitions from them begin too low, in a true metal by some tenths of an eV.", "The lowest plasmon is taken as the first energy at which ε₁ rises through zero with an ε₂ under 2, or under 5 if that zero is sharp. The strongest peak of energy loss can lie far higher. Over 8 eV ε₁ often grazes zero, so the plasmon can be many eV wide, and another zero could have counted. Its energy hasn't been tested against measurement."], "values": {"unscreened_plasma_energy_of_free_electrons_eV": 3.62, "least_unscreened_plasma_energy_over_polarisations_eV": 3.04, "polarisation_of_plasmon_and_onset": "across c", "lowest_plasmon_eV": 12.82, "interband_onset_eV": null, "reflectance_percent": {"450 nm": 39, "550 nm": 55, "633 nm": 61, "650 nm": 62}, "permittivity_at_633_nm": {"ε1": -7.6, "ε2": 13}, "interband_ε2": {"0.5 eV": 80, "0.75 eV": 62, "1 eV": 48, "1.25 eV": 30, "1.5 eV": 19, "2 eV": 12, "3 eV": 8.3, "5 eV": 9.6}, "plasmonic_quality_−ε1/ε2_at_633_nm": 0.6, "colour_CIELAB": {"L*": 78, "a*": 3, "b*": 16, "C*": 16}, "sunlight_absorbed_by_an_opaque_piece_percent": 38, "daylight_through_a_10_nm_film_percent": 40, "width_of_hyperbolic_range_eV": 0.0, "absorption_of_a_small_sphere_in_water_um2_per_um3": {"400 to 700 nm": 25, "700 to 1350 nm": 4.9}, "mean_interband_ε2_from_800_to_2500_nm": 46}, "structure": {"cell": {"a": 4.444, "c": 8.998}, "sites": [["Sc", "2c", 0, 0, 0.3348], ["Sc", "2d", "1/3", "2/3", 0.1117], ["Pt", "2d", "1/3", "2/3", 0.8062], ["Cu", "1a", 0, 0, 0], ["Cu", "2d", "1/3", "2/3", 0.5047]], "relaxed_in": "r²SCAN", "starting_structure": "a calculated one from the Alexandria database"}, "ground_state": {"method": "r²SCAN", "program": "dft", "energy_above_hull_meV_per_atom": 82, "magnetic_order": "none"}, "notes_on_the_results": {"notes": ["The free electrons' plasma energy is 3.62 eV (3.9 across c and 3.0 along c). The plasmon is given for light polarised across c, where the crystal conducts best. That polarisation's ε₁ first rises through zero at 2.50 eV, but with an ε₂ of 6.7 that is too damped to count as a plasmon. The lowest zero that is sharp, or has little loss, is the plasmon at 12.82 eV.", "Up to 8 eV, the mean ε₂ of the transitions between bands has a local peak of 10 at 5.2 eV. For light polarised across c, the ε₂ of the transitions between bands is already over 1 at 0.3 eV, the lowest energy that is looked at, so no onset is given. A clear window, in which it stays under 1 just above the plasmon, is looked for only where the plasmon lies under 5 eV.", "At 633 nm, depending on the polarisation, it reflects 60% across c and 64% along c, a contrast of 4 points.", "Between 0.5 and 5 eV, a small sphere of it in water absorbs with its most prominent peak at 2.39 eV, where its cross-section for each volume is 33 μm² per μm³ and ε is −1.7 + 6.5i for the polarisation that absorbs most. By 5 eV that cross-section has risen further, to 47. The sphere's plasmon needs ε₁ near −3.5 and a small ε₂.", "From 3.97 eV to 4.68 eV, ε₁ is negative for one polarisation and positive for another, and that is the widest of several such stretches. But to count as hyperbolic it has to be larger in size than ε₂ in both, and no such range is 0.05 eV wide. Within that stretch it comes nearest at 4.52 eV, where ε is 3.6 + 11i across c and −0.94 + 8.2i along c."]}, "run_times": {"this_property": ["r²SCAN single point with independent-particle optics (9 atoms, 450 k-points, 146 bands, k·p interpolation between the k-points): 2.4 min on 4 vCPUs (AMD EPYC)."]}}